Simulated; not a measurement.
{"formula": "SrYAgS3", "space_group": "C2/m", "property": "Bader charges", "method": {"name": "r²SCAN, with Bader's analysis of the density", "program": "our DFT code", "known_error": "In our tests on over 100 crystals, our DFT code's and VASP's mean charges of an element differed by 0.01 e in the median, and by about 0.3 e at most, in perchlorates, where our DFT code's match a calculation with all the electrons."}, "notes": ["Sites are numbered by element in the order of the structure's list, and are given only where an element's atoms differ by 0.05 e or more.", "A Bader charge is not an oxidation state: in a salt it's usually smaller, and in an alloy it also counts how the atoms share the space.", "Our own script averages the atoms' charges, and gives any maximum of the density on a bond between two like atoms of a non-metal or metalloid to those atoms.", "The remaining notes are on the crystal's structure and ground state.", "r²SCAN puts Cu's and Ag's filled d levels too high, so such a compound's gap is typically 0.6 to 1.1 eV too narrow, and can close."], "values": {"mean_charges_e": {"Ag": 0.36, "Sr": 1.55, "Y": 2.04, "S": -1.32}, "charges_of_unlike_sites_e": {"S1": -1.24, "S2": -1.11, "S3": -1.41, "S4": -1.36}, "mean_basin_volumes_Å3": {"Ag": 20.6, "Sr": 18.9, "Y": 14.4, "S": 28.7}}, "structure": {"cell": {"a": 17.332, "b": 3.971, "c": 8.362, "beta": 103.61}, "sites": [["Ag", "4i", 0.021, 0, 0.7119], ["Sr", "4i", 0.3668, 0, 0.9297], ["Y", "4i", 0.3354, 0, 0.4137], ["S", "2a", 0, 0, 0], ["S", "2d", 0, 0.5, 0.5], ["S", "4i", 0.1724, 0, 0.3614], ["S", "4i", 0.1802, 0, 0.819]], "relaxed_in": "r²SCAN", "starting_structure": "a calculated one, made by putting other elements into a structure from the Materials Project or the Crystallography Open Database and relaxing it with the learned potential PET-OMat"}, "ground_state": {"method": "r²SCAN", "program": "our DFT code", "energy_above_hull_meV_per_atom": 4, "magnetic_order": "none"}, "run_times": {"this_property": ["Our DFT code, r²SCAN single point with Bader charges (12 atoms, 160 k-points): 31 s on 4 vCPUs (AMD EPYC)."]}}